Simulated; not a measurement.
{"formula": "ZrZn", "space_group": "Pm-3m", "property": "Bader charges", "method": {"name": "r²SCAN, with Bader's analysis of the density", "program": "our DFT code", "known_error": "In our tests on over 100 crystals, our DFT code's and VASP's mean charges of an element differed by 0.01 e in the median, and by about 0.3 e at most, in perchlorates, where our DFT code's match a calculation with all the electrons."}, "notes": ["A Bader charge is not an oxidation state: in a salt it's usually smaller, and in an alloy it also counts how the atoms share the space.", "Our own script averages the atoms' charges, and gives any maximum of the density on a bond between two like atoms of a non-metal or metalloid to those atoms.", "Electrons between the atoms, as in an electride, count as an atom's unless the density has a maximum there."], "structure": {"cell": {"a": 3.323}, "sites": [["Zr", "1a", 0, 0, 0], ["Zn", "1b", 0.5, 0.5, 0.5]], "relaxed_in": "r²SCAN", "starting_structure": "a calculated one from the Open Quantum Materials Database"}, "values": {"mean_charges_e": {"Zr": 1.1, "Zn": -1.1}, "mean_basin_volumes_Å3": {"Zr": 16.9, "Zn": 19.8}}, "ground_state": {"method": "r²SCAN", "program": "our DFT code", "energy_above_hull_meV_per_atom": 0, "magnetic_order": "none"}, "notes_on_the_results": {"notes": ["The remaining notes are on the crystal's structure and ground state.", "The crystal's relaxation began in space group P4/mmm with 2 atoms in the primitive cell, and ended within 0.03 Å of the higher symmetry of space group Pm-3m."]}, "run_times": {"this_property": ["Our DFT code, r²SCAN single point with Bader charges (2 atoms, 5,488 k-points): 5 s on 4 vCPUs (AMD EPYC)."]}}